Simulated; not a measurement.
{"formula": "Zn2TeS", "space_group": "Cm", "property": "band gap under pressure", "method": {"name": "r²SCAN, from cells of slightly less and more volume with the shape and atoms relaxed, at 0 K", "program": "dft", "known_error": "In our tests of r²SCAN on nine mostly stiff crystals without moments, the gap's dE/d ln V was on average 1.0 eV from the measured one and its dE/dP 7 meV per GPa, though a soft crystal's error per GPa can be many times that."}, "notes": ["The slopes leave out spin–orbit coupling, which can change them.", "The remaining notes are on the crystal's structure and ground state.", "The gap in r²SCAN is typically 20 to 30% too narrow, by our tests."], "values": {"gap_slope_with_pressure_meV_per_GPa": 58.1, "gap_slope_with_log_volume_eV": -3.56, "least_direct_gap_slope_with_log_volume_eV": -3.56, "hydrostatic_bulk_modulus_GPa": 61.3}, "structure": {"cell": {"a": 13.464, "b": 4.078, "c": 7.037, "beta": 100.39}, "sites": [["Zn", "2a", 0, 0, 0], ["Zn", "2a", 0.2278, 0, 0.748], ["Zn", "2a", 0.4718, 0, 0.4433], ["Zn", "2a", 0.7437, 0, 0.2031], ["Te", "2a", 0.4256, 0, 0.7915], ["Te", "2a", 0.6692, 0, 0.5256], ["S", "2a", 0.1784, 0, 0.0482], ["S", "2a", 0.921, 0, 0.275]], "relaxed_in": "r²SCAN", "starting_structure": "a calculated one from the Alexandria database"}, "ground_state": {"method": "r²SCAN", "program": "dft", "energy_above_hull_meV_per_atom": 50, "band_gap_eV": 1.62, "band_gap_with_spin_orbit_eV": 1.52, "magnetic_order": "none"}, "notes_on_the_results": {"notes": ["With 2% less and more volume (steps of 0.02 in ln V), and the shape and atoms relaxed, the pressure changes by +1.28 and −1.17 GPa, which is a bulk modulus of 61.3 GPa. Each 1% of volume changes a by 0.32%, b by 0.33% and c by 0.34%, and the angles too.", "The r²SCAN gap changes by +71 meV when squeezed and by −71 meV when stretched, so dE/d ln V is −3.56 eV and dE/dP is 58.1 meV per GPa.", "The gap stays direct, so the least direct gap has nearly the same slope."]}, "run_times": {"this_property": ["r²SCAN relaxation in a fixed cell, 7 runs (8 atoms, 225 k-points): from 11 s (1 step) to 21 s (4 steps) on 16 vCPUs (AMD EPYC), summing to 1.9 min.", "r²SCAN single point with band energies, 3 runs (8 atoms, 60 k-points): from 19 s to 20 s (both of those: bands at 53 k-points) on 4 vCPUs (AMD EPYC), summing to 59 s.", "Together these used 35 vCPU-minutes."]}}